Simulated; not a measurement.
{"material": "LiMg2Tl", "space_group": "Fm-3m (225)", "method": "Plane-wave PAW DFT in our DFT code, on a perfect, fully ordered crystal, which may really be disordered, or stable only at another pressure or temperature. The main method, r²SCAN, relaxed it at 0 K within its space group, and searched its primitive cell for a lower electronic or magnetic state. Its Fermi surface is in r²SCAN, PBEsol, LAK (the meta-GGA of Lebeda, Aschebrock and Kümmel), HSE06 and r²SCAN with spin–orbit coupling, all from that structure and any moments, with no further search. Spin–orbit coupling is left out unless it's named. The interpolated bands were cut into sheets at a row of energies, for a thermal mean at 295 K, and Chambers's formula was summed over the electrons' semiclassical orbits on them, without magnetic breakdown. Except in any section on phonons, the scattering isn't calculated. Every state is assumed to have either the same mean free path λ or the same relaxation time, whose size then cancels from the weak-field Hall coefficient.", "definitions": "The Hall tensor R is that of E = (R B) × J, and is negative for electrons. Its mean is a third of its trace. The Hall density is 1/|eR|, from that mean, and counts the carriers only for a single round pocket. ρλ is the resistivity times an equal path, and its mean is that of the mean conductivity. The Hall mobility is the size of the mean R over the mean resistivity, so in an anisotropic metal it mixes directions. It's left out where the anisotropy is extreme, or puts it above the mobility for every choice of axes. The ballistic conductance is per area of the named plane. x lies along a, y in the plane of a and b, and z at right angles to both.", "tests": "Our tests, as shares of a Hall tensor's largest component (or of 0.5e-10 m³/C, if that is more), for assumed scattering: in the main method, finer meshes and sheets moved about 4,000 metals' tensors at 0 K by a median 0.3%, about one in 100 by over 10%, and the worst by 56%. Our own sum over the triangles stands in for the orbits where the usual sheets failed, where ρλ differs over tenfold between directions, or where the tensors at 0 and 295 K lie very far apart. In PBEsol, VASP with BoltzTraP2 repeated 131 cells of up to 8 atoms within a median 2.5% for equal paths and 5% for equal times, though a tenth were over about 20% off, and the worst 73%. The finer settings moved the mean transverse magnetoresistance at 100 T nm by a median 0.3% of itself and up to 20%, where it's over 0.001%. HSE06's k-mesh is twice as coarse as the others', and neither it nor the phonons' meshes were tested.", "lab_check": "Our Hall coefficients missed their lab check, which was fixed beforehand for equal paths. In 15 nonmagnetic compounds at room temperature, two of them silicides and none an aluminide, the main method's differed from the measured ones by a median 59%, with one sign wrong, and 5 of 14 elements' signs were wrong too. For equal times the compounds' differed by 57%, with no sign wrong. With the phonons' own scattering they differed by 39%, with no sign wrong, in the 14 that gave a value. Most of the measurements are of films or were read off figures, and three doubtful ones were left out. Other studies of three of our worst misses, which we looked for only afterwards, differ from those used by up to tenfold and lie nearer to ours, so these figures may overstate our errors up to twofold.", "doubts": ["Some of these results are doubtful; see the notes after them."], "with_the_phonons'_scattering": {"method": "The linearised Boltzmann equation was solved at 295 K, at each functional's own 0 K lattice and without spin–orbit coupling, with harmonic phonons and their couplings from density-functional perturbation theory. It leaves out thermal expansion, anharmonicity, defects and all other scattering. The mean free path is ρλ over the resistivity, averaged over three axes.", "by_method": {"r²SCAN": {"Hall_coefficient_1e-10_m3_C": 8.85, "resistivity_uohm_cm": 28.6, "mean_free_path_nm": 8.43, "Hall_mobility_cm2_V_s": 31.0, "cell_lengths_A": [6.909, 6.909, 6.909]}, "PBEsol": {"Hall_coefficient_1e-10_m3_C": 4.73, "resistivity_uohm_cm": 32.0, "mean_free_path_nm": 6.03, "Hall_mobility_cm2_V_s": 15.0, "cell_lengths_A": [6.907, 6.907, 6.907]}}, "no_result": {"RPBE": "Its harmonic phonons have imaginary modes, of up to 1.9i meV, beside which the scattering has no converged value."}, "the_resistivity's_lab_check": "This method missed its lab check. At room temperature the main method differed from the measured phonon-limited resistivities of 10 compounds by a factor of 1.6 on average (7 too low). Studies of one compound can differ by 70%. It differed from 16 less certain values, most of which include defects' resistance, by a factor of 1.9 on average (15 too low)."}, "Hall_coefficient_at_295_K_for_assumed_scattering_1e-10_m3_C": {"r²SCAN": {"equal_mean_free_paths": 1.4, "equal_relaxation_times": 9.09}, "PBEsol": {"equal_mean_free_paths": -0.499, "equal_relaxation_times": 5.27}, "LAK": {"equal_mean_free_paths": 0.505, "equal_relaxation_times": 7.54}, "HSE06": {"equal_mean_free_paths": -0.352, "equal_relaxation_times": 8.14}, "r²SCAN with spin–orbit coupling": {"equal_mean_free_paths": -2.75, "equal_relaxation_times": 3.52}}, "its_mean_for_equal_paths": {"sign": "The methods disagree on its sign.", "range_across_methods_1e-10_m3_C": 4.15, "as_percent_of_their_mean_size": 380.0, "equal_times_give_the_opposite_sign_in": ["PBEsol", "HSE06", "r²SCAN with spin–orbit coupling"]}, "from_that_mean": {"r²SCAN": {"sign": "as of holes", "Hall_density_1e22_per_cm3": 4.45, "Hall_density_per_atom": 0.917, "Hall_mobility_for_each_nm_of_path_cm2_V_s": 0.581}, "LAK": {"sign": "as of holes", "Hall_density_1e22_per_cm3": 12.4, "Hall_density_per_atom": 2.55, "Hall_mobility_for_each_nm_of_path_cm2_V_s": 0.234}}, "by_band_in_r²SCAN_for_equal_paths": {"about": "The bands near the Fermi level, upwards in energy, but for those with next to no part. Two that a screw axis sticks together on a face of the zone count as one.", "bands": [{"percent_of_the_conductivity": 1.0, "part_of_the_mean_Hall_coefficient_1e-10_m3_C": 0.533}, {"percent_of_the_conductivity": 5.5, "part_of_the_mean_Hall_coefficient_1e-10_m3_C": 2.05}, {"percent_of_the_conductivity": 47.2, "part_of_the_mean_Hall_coefficient_1e-10_m3_C": 6.07}, {"percent_of_the_conductivity": 45.3, "part_of_the_mean_Hall_coefficient_1e-10_m3_C": -6.58}, {"percent_of_the_conductivity": 1.0, "part_of_the_mean_Hall_coefficient_1e-10_m3_C": -0.668}]}, "magnetoresistance": {"about": "The rise of the resistivity in a field, in % and to no finer than 0.001, for equal paths. It depends only on the field times the path. A mean is over fields and currents along x, y and z. These values have no lab check.", "transverse_mean": {"r²SCAN": {"100 T nm": 2.6, "1000 T nm": 79.0}, "PBEsol": {"100 T nm": 2.6, "1000 T nm": 78.0}, "LAK": {"100 T nm": 2.6, "1000 T nm": 75.0}, "HSE06": {"100 T nm": 2.8, "1000 T nm": 87.0}, "r²SCAN with spin–orbit coupling": {"100 T nm": 1.9, "1000 T nm": 64.0}}, "longitudinal_mean": {"r²SCAN": {"100 T nm": 1.7, "1000 T nm": 34.0}, "PBEsol": {"100 T nm": 1.7, "1000 T nm": 32.0}, "LAK": {"100 T nm": 1.6, "1000 T nm": 32.0}, "HSE06": {"100 T nm": 1.7, "1000 T nm": 34.0}, "r²SCAN with spin–orbit coupling": {"100 T nm": 1.0, "1000 T nm": 27.0}}}, "Fermi_surface": {"r²SCAN": {"rho_lambda_1e-16_ohm_m2": 24.1, "mean_speed_1e5_m_s": 8.13, "ballistic_conductance_1e15_S_m2": {"(001)": 0.31, "(110)": 0.311, "(111)": 0.31}}, "PBEsol": {"rho_lambda_1e-16_ohm_m2": 19.3, "mean_speed_1e5_m_s": 8.16, "ballistic_conductance_1e15_S_m2": {"(001)": 0.391, "(110)": 0.389, "(111)": 0.385}}, "LAK": {"rho_lambda_1e-16_ohm_m2": 21.6, "mean_speed_1e5_m_s": 8.72, "ballistic_conductance_1e15_S_m2": {"(001)": 0.346, "(110)": 0.349, "(111)": 0.347}}, "HSE06": {"rho_lambda_1e-16_ohm_m2": 23.6, "mean_speed_1e5_m_s": 8.33, "ballistic_conductance_1e15_S_m2": {"(001)": 0.319, "(110)": 0.318, "(111)": 0.315}}, "r²SCAN with spin–orbit coupling": {"rho_lambda_1e-16_ohm_m2": 26.4, "mean_speed_1e5_m_s": 7.5, "ballistic_conductance_1e15_S_m2": {"(001)": 0.278, "(110)": 0.29, "(111)": 0.285}}}, "at_0_K": {"Hall_coefficient_1e-10_m3_C": {"r²SCAN": {"equal_mean_free_paths": 1.53, "equal_relaxation_times": 9.32}}, "largest_change_of_a_component_with_finer_meshes_and_sheets_in_r²SCAN": {"equal_mean_free_paths": {"1e-10_m3_C": 0.023, "percent_of_the_largest_component": 1.5}, "equal_relaxation_times": {"1e-10_m3_C": 0.005, "percent_of_the_largest_component": 0.1}}}, "copper_calculated_likewise": {"Hall_coefficient_at_295_K_1e-10_m3_C": {"with_the_phonons'_scattering": {"r²SCAN": -0.399, "PBEsol": -0.389, "RPBE": -0.477}, "equal_mean_free_paths": {"r²SCAN": -0.357, "PBEsol": -0.358, "LAK": -0.35, "HSE06": -0.375}, "equal_relaxation_times": {"r²SCAN": -0.452, "PBEsol": -0.453, "LAK": -0.444, "HSE06": -0.472}}, "transverse_magnetoresistance_at_100_T_nm_percent": {"r²SCAN": 0.027, "PBEsol": 0.027, "LAK": 0.027, "HSE06": 0.028}}, "structure_in_r²SCAN": {"conventional_cell": {"lengths_A": [6.9091, 6.9091, 6.9091], "angles_deg": [90.0, 90.0, 90.0]}, "primitive_vectors_A": [[0.0, 3.4546, 3.4546], [3.4546, 0.0, 3.4546], [3.4546, 3.4546, 0.0]], "fractional_sites": [["Li", 0.0, 0.0, 0.0], ["Mg", 0.25, 0.25, 0.25], ["Mg", 0.75, 0.75, 0.75], ["Tl", 0.5, 0.5, 0.5]]}, "notes_on_the_results": {"doubts": ["Its lattice has imaginary harmonic phonons at 295 K in RPBE, of up to 1.9i meV. Whether the real crystal keeps this structure wasn't calculated. In RPBE the program warned that its phonons hadn't converged with their meshes.", "In r²SCAN its bands' parts of the mean Hall coefficient for equal paths nearly cancel, so unequal scattering could change even its sign."]}, "run_times": ["r²SCAN relaxation of the crystal, with a search for lower electronic states, in our DFT code (4 atoms): 20 s on 32 vCPUs (Intel Xeon).", "r²SCAN Fermi sheets at 295 K, with their orbits in a magnetic field, in our DFT code (4 atoms): 309 s on 16 vCPUs (AMD EPYC).", "r²SCAN Fermi sheets at 0 K, with their orbits in a magnetic field, in our DFT code, 2 runs (4 atoms): 13 to 33 s each on 16 vCPUs (AMD EPYC, Intel Xeon).", "PBEsol Fermi sheets at 295 K, with their orbits in a magnetic field, in our DFT code (4 atoms): 396 s on 16 vCPUs (AMD EPYC 9755).", "LAK Fermi sheets at 295 K, with their orbits in a magnetic field, in our DFT code (4 atoms): 85 s on 16 vCPUs (AMD EPYC).", "HSE06 Fermi sheets at 295 K, with their orbits in a magnetic field, in our DFT code (4 atoms): 100 s on 16 vCPUs (AMD EPYC).", "r²SCAN with spin–orbit coupling Fermi sheets at 295 K, with their orbits in a magnetic field, in our DFT code (4 atoms): 67 s on 16 vCPUs (AMD EPYC).", "r²SCAN phonons and their Hall coefficient, in our DFT code (4 atoms): 469 s on 32 vCPUs (AMD EPYC).", "PBEsol relaxation of the crystal, with a search for lower electronic states, in our DFT code (4 atoms): 26 s on 32 vCPUs (AMD EPYC 9755).", "PBEsol phonons and their Hall coefficient, in our DFT code (4 atoms): 1,087 s on 32 vCPUs (Intel Xeon).", "RPBE relaxation of the crystal, with a search for lower electronic states, in our DFT code (4 atoms): 24 s on 32 vCPUs (AMD EPYC 9755).", "RPBE phonons and their Hall coefficient, in our DFT code (4 atoms): 883 s on 32 vCPUs (Intel Xeon)."]}